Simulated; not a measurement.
{"formula": "Ba2RhAgGa", "space_group": "P4/nmm", "property": "plasma frequency and Fermi velocity", "method": {"name": "r²SCAN", "program": "The DFT code and BoltzTraP2 26.3.1", "known_error": "In our tests on 28 metals, its plasma frequencies missed the measured ones by 13% in the median and were mostly too high, most of all in the magnets Fe and FeSn, at 1.7 and 2.6 times the measured."}, "notes": ["BoltzTraP2 interpolated the bands from 72 irreducible k-points. The sums over the Fermi surface are at 300 K, without spin–orbit coupling. The plasma frequency is Drude's, unscreened. All electrons are taken to have one mean free path λ, which isn't calculated. Correlations that make electrons heavier are left out."], "values": {"plasma_frequency_eV": 2.3, "rms_fermi_velocity_1e5_m_per_s": 3.6, "resistivity_times_mean_free_path_1e-16_ohm_m2": 35.4, "lowest_plasma_frequency_eV": 1.6, "highest_plasma_frequency_eV": 2.58, "resistivity_times_mean_free_path_along_best_axis_1e-16_ohm_m2": 28.8, "resistivity_times_mean_free_path_along_worst_axis_1e-16_ohm_m2": 65.1}, "structure": {"origin_choice": 2, "cell": {"a": 4.574, "c": 15.492}, "sites": [["Ba", "2c", 0.25, 0.25, 0.1584], ["Ba", "2c", 0.25, 0.25, 0.6083], ["Rh", "2a", 0.75, 0.25, 0], ["Ag", "2c", 0.25, 0.25, 0.3871], ["Ga", "2c", 0.25, 0.25, 0.9306]], "relaxed_in": "r²SCAN", "starting_structure": "a calculated one from the Alexandria database"}, "ground_state": {"method": "r²SCAN", "program": "dft", "energy_above_hull_meV_per_atom": 76, "magnetic_order": "none"}, "notes_on_the_results": {"notes": ["The plasma frequency is 2.58 eV in the ab plane and 1.60 along c, with a root mean square of 2.30. On their own k-mesh, these sums have 0.51 states per eV and atom at the Fermi level.", "The resistivity times λ is 28.8 × 10⁻¹⁶ Ω m² in the ab plane and 65.1 along c, with a harmonic mean of 35.4."]}, "run_times": {"this_property": ["r²SCAN single point with band energies (10 atoms, 144 k-points, bands at 40 k-points): 25 s on 4 vCPUs (AMD EPYC).", "r²SCAN single point with band energies, 2 runs (10 atoms, 144 k-points): 11 s (bands at 72 k-points) and 30 s (bands at 320 k-points) on 16 vCPUs (AMD EPYC).", "BoltzTraP2, band interpolation and Boltzmann transport, 2 runs (10 atoms, 7 bands): 3 s (40 irreducible k-points) and 3 s (72 irreducible k-points) on 4 vCPUs (AMD EPYC).", "Together these used 13 vCPU-minutes."]}}